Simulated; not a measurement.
{"material": "amorphous SiO₂/largely crystalline HfO₂ with an oxide layer of 75% Ac and 25% Y", "family": "dipole layers between amorphous silica and largely crystalline hafnia", "design": {"dopant": "Y", "codopant": "Ac", "share": 75}, "added_cations_1e14_per_cm2": {"Ac": 5.44, "Y": 1.81}, "method": "Learned potentials made this structure. NEP89 quenched the two films, and PET-MAD relaxed them, and then, with every mass set to 25 u, melted the middle of the stack at 5000 K, held it at 3200 K for 4.5 ps, cooled it to 1400 K in 9 ps and then to 100 K, and relaxed it. r²SCAN at 500 eV (PAW, Γ point, dipole correction) then relaxed it for up to 12 steps, towards 0.12 eV/Å. Atoms tagged 0 stayed where the potentials put them, and those tagged 2 moved as one body. The undoped stacks' and crystalline oxides' values were calculated beforehand in the DFT code, with the same PAW files. A threshold shift is the vacuum step of a blank, which is the same stack with a layer of HfO₂, less this stack's.", "check_against_measurements": "This method missed its check: for six elements, differences between mean shifts were 0.32 V off, where 0.25 was allowed and predicting no change gives 0.44. That supports a large change's direction, and not its size. The other quantities are unchecked. No measured shift was compared for Ac. Measured with Y alone, in other stacks: −0.14 V for 0.1 nm of its oxide, and −0.22 V for 0.7 nm (Zheng et al., IEEE Transactions on Electron Devices, 2022).", "limits": "There is no silicon channel, gate metal or fixed charge, and the layer was put at the interface by hand. The potentials have no explicit long-range electrostatics. PET-MAD's energies favour large dipoles more than r²SCAN's do, so it probably exaggerates differences between layers. The slab's free faces can set its gap. The melt's height is fixed by an assumed volume for each oxide, which the added thickness mostly repeats.", "note": "This is one small glass. Its step scatters from glass to glass by 0.6 to 1.2 V, depending on the layer, so only the mean of many is a prediction. A state's shares are as the DFT code divides it among the atoms, and another division would give other shares.", "zero_of_the_shifts": "The blank only adds HfO₂ to HfO₂, which should shift nothing, yet its vacuum step lies 0.26 ± 0.05 V from that of the stack with no layer, for an unknown cause. So the zero of these shifts is unsure by about that much, and those from the blank were mostly more negative than the measured ones.", "threshold_shift_of_all_cells_V": {"mean": -0.555, "standard_error": 0.07, "cells": 128, "mean_from_the_stack_with_no_layer": -0.291}, "r2SCAN": {"vacuum_step_hafnia_less_silica_eV": -1.475, "slab_gap_eV": 3.596, "highest_filled_state_shares": {"O": 0.91, "Si": 0.01, "Hf": 0.0, "Ac": 0.08, "Y": 0.0}, "lowest_empty_state_shares": {"O": 0.4, "Si": 0.0, "Hf": 0.6, "Ac": 0.0, "Y": 0.0}, "threshold_shift_V": -0.347, "largest_force_left_eV_per_angstrom": 0.076, "dopants": {"Ac": {"effective_coordination_number": 5.43, "oxygen_bond_angstrom": 2.513, "share_of_its_oxygens_on_Si": 0.71, "share_of_its_oxygens_on_Hf": 0.21}, "Y": {"effective_coordination_number": 5.48, "oxygen_bond_angstrom": 2.281, "share_of_its_oxygens_on_Si": 0.25, "share_of_its_oxygens_on_Hf": 0.67}}, "Si_O_Si_bridges": 41, "oxygens_on_one_Si": 14, "O_O_bonds": 0}, "structure_from_the_learned_potentials": {"cell_angstrom": [10.5, 10.5, 30.0], "elements": "O O Si O O O O O O Si Si Si Si O O Si O Si O O O Si Si O O Si O O Si O O O O Si O Si Si O O Si O O O O O O O O Si O O O Si O O O O Si Si Si Si O Si Si O O O O O Si O O Hf O O Hf O Hf Hf O O O Hf Hf O O Hf O Hf O Hf O O O Hf O Hf O O O O O Hf O O O O O O O O O O O O O O O O Hf O O Hf Hf O O O Hf O O Hf Hf O O O Hf O O Hf Hf O Hf Hf Hf Ac O O Ac O Ac O Ac O O O O O Y Ac Ac O Y O O", "tags": "11001001010010001110111011101010100111100110100101100101011000010011101021212121212121112222221211111221222211121111211111121122221122221221212211111111111111111111", "positions_angstrom": [[2.157, 2.059, 10.021], [4.439, 8.835, 9.934], [0.344, 5.976, 6.327], [9.718, 9.804, 5.516], [7.449, 0.441, 12.485], [4.152, 6.838, 8.014], [7.251, 0.693, 5.4], [8.063, 5.27, 11.908], [0.529, 8.757, 7.634], [7.144, 9.688, 11.541], [0.458, 9.596, 9.006], [3.5, 6.407, 6.587], [9.492, 8.198, 15.934], [6.832, 5.11, 6.877], [0.654, 3.058, 8.059], [5.507, 4.121, 6.745], [7.02, 10.171, 9.95], [9.911, 8.451, 11.566], [7.819, 5.738, 9.236], [6.113, 8.684, 8.02], [3.223, 0.038, 11.476], [4.975, 3.502, 9.841], [7.069, 5.532, 10.68], [4.323, 5.068, 6.13], [2.472, 9.668, 14.562], [1.211, 8.772, 14.098], [3.808, 4.294, 10.69], [5.189, 3.599, 8.254], [3.061, 9.1, 10.757], [5.562, 2.706, 5.873], [4.806, 6.886, 13.448], [8.28, 10.356, 7.603], [9.893, 7.604, 17.354], [6.818, 10.139, 8.286], [4.544, 0.043, 5.484], [3.31, 1.577, 11.008], [3.58, 4.009, 12.321], [5.811, 8.909, 12.153], [9.858, 9.3, 10.152], [5.759, 1.071, 6.037], [3.595, 9.379, 7.634], [3.297, 7.865, 11.774], [6.393, 4.019, 10.45], [9.48, 6.137, 7.257], [3.238, 2.374, 12.427], [8.721, 3.647, 7.607], [3.735, 7.748, 5.625], [1.792, 9.067, 9.824], [0.486, 8.895, 6.0], [10.058, 2.447, 10.44], [10.4, 6.954, 11.499], [1.92, 6.02, 6.805], [4.563, 8.34, 8.438], [5.832, 6.582, 10.981], [1.916, 9.595, 5.555], [4.742, 1.94, 10.291], [0.292, 7.362, 5.431], [4.911, 7.53, 11.982], [5.592, 3.812, 14.51], [8.717, 0.44, 6.132], [3.476, 9.358, 6.006], [0.119, 4.393, 5.848], [10.071, 3.192, 6.842], [0.667, 2.098, 9.365], [9.642, 1.796, 6.13], [0.574, 0.648, 8.63], [0.336, 9.187, 12.762], [5.076, 4.138, 12.95], [6.287, 5.14, 15.057], [8.234, 5.179, 7.744], [8.296, 8.55, 11.919], [5.866, 0.78, 7.633], [6.637, 5.907, 23.073], [8.48, 5.722, 18.932], [4.888, 7.02, 22.782], [6.601, 6.678, 18.872], [6.635, 4.534, 24.546], [4.857, 4.208, 20.392], [1.389, 3.243, 24.174], [1.483, 8.153, 18.892], [3.139, 4.534, 24.544], [3.166, 3.085, 20.673], [8.388, 8.493, 24.169], [3.163, 1.586, 18.966], [1.39, 9.748, 22.587], [4.971, 0.147, 18.897], [8.417, 4.47, 20.528], [10.192, 5.655, 20.945], [3.136, 5.907, 23.071], [3.137, 9.784, 24.545], [10.138, 0.66, 23.069], [10.138, 4.536, 24.546], [3.138, 2.093, 24.6], [6.638, 7.343, 24.598], [1.339, 9.485, 20.481], [1.389, 4.498, 22.59], [10.303, 6.852, 19.154], [3.074, 8.328, 20.753], [1.314, 0.19, 18.802], [4.825, 5.514, 18.842], [5.031, 8.034, 19.222], [8.386, 4.498, 22.591], [8.388, 3.243, 24.173], [7.533, 8.47, 19.326], [10.138, 2.095, 24.598], [3.137, 7.343, 24.596], [4.888, 1.772, 22.783], [10.138, 7.346, 24.597], [9.978, 3.218, 20.175], [6.534, 7.195, 16.99], [6.573, 0.217, 20.909], [8.386, 9.748, 22.585], [8.436, 0.77, 19.164], [10.258, 0.408, 20.928], [4.819, 2.746, 18.832], [6.753, 1.137, 17.121], [8.387, 7.023, 22.782], [3.17, 5.602, 20.877], [6.615, 5.691, 20.891], [6.488, 1.541, 19.042], [1.439, 5.616, 18.933], [6.866, 3.192, 20.22], [10.327, 1.65, 18.887], [6.637, 0.657, 23.073], [10.047, 8.388, 20.473], [3.126, 0.381, 20.768], [10.137, 9.786, 24.539], [1.389, 8.493, 24.17], [4.887, 9.745, 22.588], [1.389, 1.775, 22.782], [8.478, 9.771, 20.495], [1.464, 4.198, 20.403], [4.889, 4.496, 22.588], [6.638, 2.093, 24.599], [6.638, 9.784, 24.544], [4.888, 8.491, 24.172], [1.565, 2.808, 18.801], [8.387, 1.774, 22.782], [3.137, 0.658, 23.074], [3.201, 6.922, 19.172], [1.387, 7.023, 22.781], [4.729, 9.524, 20.547], [10.137, 5.908, 23.074], [4.889, 3.242, 24.171], [10.398, 5.392, 13.198], [8.229, 9.228, 15.964], [3.185, 0.738, 17.035], [3.454, 5.998, 15.209], [1.506, 7.192, 14.262], [8.151, 2.619, 11.792], [9.83, 1.913, 17.064], [8.473, 1.361, 15.311], [3.209, 7.472, 17.13], [4.185, 3.533, 15.298], [0.246, 9.18, 15.449], [9.264, 7.05, 14.806], [2.434, 4.823, 13.065], [2.021, 9.36, 16.982], [6.874, 7.431, 14.524], [4.232, 0.911, 14.855], [6.428, 2.423, 14.415], [6.253, 9.387, 17.293], [9.371, 3.1, 13.666], [5.449, 9.456, 15.361]]}, "structure_after_r2SCAN": {"cell_angstrom": [10.5, 10.5, 30.0], "elements": "O O Si O O O O O O Si Si Si Si O O Si O Si O O O Si Si O O Si O O Si O O O O Si O Si Si O O Si O O O O O O O O Si O O O Si O O O O Si Si Si Si O Si Si O O O O O Si O O Hf O O Hf O Hf Hf O O O Hf Hf O O Hf O Hf O Hf O O O Hf O Hf O O O O O Hf O O O O O O O O O O O O O O O O Hf O O Hf Hf O O O Hf O O Hf Hf O O O Hf O O Hf Hf O Hf Hf Hf Ac O O Ac O Ac O Ac O O O O O Y Ac Ac O Y O O", "tags": "11001001010010001110111011101010100111100110100101100101011000010011101021212121212121112222221211111221222211121111211111121122221122221221212211111111111111111111", "positions_angstrom": [[2.17, 2.067, 9.986], [4.432, 8.865, 9.916], [0.344, 5.976, 6.327], [9.718, 9.804, 5.516], [7.418, 0.449, 12.454], [4.152, 6.838, 8.014], [7.251, 0.693, 5.4], [7.975, 5.386, 11.948], [0.529, 8.757, 7.634], [7.17, 9.69, 11.512], [0.458, 9.596, 9.006], [3.5, 6.407, 6.587], [9.708, 8.209, 15.799], [6.832, 5.11, 6.877], [0.654, 3.058, 8.059], [5.507, 4.121, 6.745], [7.038, 10.18, 9.931], [9.94, 8.407, 11.491], [7.846, 5.758, 9.224], [6.113, 8.684, 8.02], [3.247, 0.046, 11.453], [5.006, 3.502, 9.834], [7.058, 5.569, 10.651], [4.323, 5.068, 6.13], [2.627, 9.675, 14.348], [1.372, 8.749, 13.934], [3.841, 4.3, 10.663], [5.189, 3.599, 8.254], [3.06, 9.106, 10.745], [5.562, 2.706, 5.873], [4.9, 6.813, 13.337], [8.28, 10.356, 7.603], [10.278, 7.719, 17.217], [6.818, 10.139, 8.286], [4.544, 0.043, 5.484], [3.325, 1.578, 10.958], [3.674, 3.982, 12.289], [5.842, 8.883, 12.078], [9.827, 9.265, 10.09], [5.759, 1.071, 6.037], [3.595, 9.379, 7.634], [3.31, 7.867, 11.745], [6.429, 4.034, 10.402], [9.48, 6.137, 7.257], [3.283, 2.365, 12.381], [8.721, 3.647, 7.607], [3.735, 7.748, 5.625], [1.788, 9.073, 9.821], [0.486, 8.895, 6.0], [10.056, 2.442, 10.432], [10.382, 6.906, 11.37], [1.92, 6.02, 6.805], [4.563, 8.34, 8.438], [5.79, 6.605, 10.824], [1.916, 9.595, 5.555], [4.772, 1.936, 10.264], [0.292, 7.362, 5.431], [4.924, 7.515, 11.911], [5.726, 3.724, 14.441], [8.717, 0.44, 6.132], [3.476, 9.358, 6.006], [0.119, 4.393, 5.848], [10.071, 3.192, 6.842], [0.663, 2.095, 9.365], [9.642, 1.796, 6.13], [0.574, 0.648, 8.63], [0.466, 9.137, 12.606], [5.182, 4.066, 12.879], [6.212, 5.122, 15.048], [8.234, 5.179, 7.744], [8.345, 8.582, 11.926], [5.866, 0.78, 7.633], [7.077, 5.861, 22.851], [8.91, 5.709, 18.717], [5.328, 6.974, 22.56], [7.018, 6.654, 18.654], [7.076, 4.488, 24.323], [5.285, 4.164, 20.159], [1.83, 3.197, 23.951], [1.891, 8.111, 18.733], [3.579, 4.488, 24.322], [3.594, 3.074, 20.464], [8.829, 8.447, 23.947], [3.584, 1.515, 18.686], [1.831, 9.702, 22.364], [5.385, 0.116, 18.706], [8.845, 4.453, 20.297], [10.624, 5.64, 20.736], [3.577, 5.861, 22.848], [3.578, 9.738, 24.323], [10.578, 0.614, 22.847], [10.578, 4.49, 24.324], [3.579, 2.047, 24.377], [7.079, 7.297, 24.376], [1.751, 9.474, 20.261], [1.83, 4.452, 22.367], [10.716, 6.842, 18.956], [3.499, 8.32, 20.555], [1.667, 0.146, 18.565], [5.234, 5.479, 18.645], [5.44, 7.995, 19.028], [8.827, 4.452, 22.368], [8.829, 3.197, 23.95], [7.906, 8.422, 19.215], [10.578, 2.049, 24.375], [3.578, 7.297, 24.373], [5.328, 1.726, 22.56], [10.578, 7.3, 24.375], [10.41, 3.208, 19.961], [6.94, 7.173, 16.817], [7.002, 0.214, 20.709], [8.827, 9.702, 22.363], [8.87, 0.725, 18.932], [10.688, 0.391, 20.736], [5.231, 2.695, 18.628], [7.104, 1.077, 16.922], [8.828, 6.977, 22.559], [3.586, 5.582, 20.674], [7.05, 5.648, 20.697], [6.909, 1.496, 18.811], [1.847, 5.582, 18.702], [7.315, 3.183, 19.94], [10.739, 1.65, 18.656], [7.078, 0.611, 22.85], [10.462, 8.371, 20.279], [3.545, 0.354, 20.541], [10.578, 9.74, 24.316], [1.83, 8.447, 23.947], [5.328, 9.699, 22.366], [1.83, 1.729, 22.56], [8.896, 9.747, 20.271], [1.897, 4.163, 20.166], [5.329, 4.45, 22.365], [7.079, 2.047, 24.376], [7.079, 9.738, 24.322], [5.329, 8.445, 23.949], [2.006, 2.768, 18.588], [8.828, 1.728, 22.559], [3.578, 0.612, 22.851], [3.62, 6.918, 18.982], [1.828, 6.977, 22.558], [5.158, 9.495, 20.332], [10.577, 5.862, 22.851], [5.329, 3.196, 23.949], [10.566, 5.347, 13.118], [8.443, 9.214, 15.819], [3.579, 0.58, 16.845], [3.633, 5.849, 15.148], [1.684, 7.194, 14.206], [8.111, 2.672, 11.814], [10.232, 1.993, 16.873], [8.805, 1.318, 15.149], [3.591, 7.493, 16.975], [4.344, 3.276, 15.176], [0.412, 9.229, 15.254], [9.474, 6.996, 14.755], [2.548, 4.799, 13.046], [2.298, 9.29, 16.745], [7.079, 7.317, 14.296], [4.497, 0.779, 14.505], [6.719, 2.468, 14.25], [6.477, 9.342, 17.026], [9.548, 3.131, 13.579], [5.7, 9.342, 15.126]]}, "run_times": ["melt and quench of 2 cells with the learned potential PET-MAD, 64 runs (164 atoms): 2,298 to 8,428 s each on 4 vCPUs (AMD EPYC, Intel Xeon).", "r²SCAN relaxation, 128 runs (164 atoms): 363 to 3,059 s each on 16 vCPUs (AMD EPYC, Intel Xeon).", "HSE06 single point, 4 runs (164 atoms): 1,008 to 1,417 s each on 16 vCPUs (AMD EPYC, Intel Xeon)."]}